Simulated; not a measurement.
{"property": "hyperfine couplings of a paramagnetic defect, as ESR and ENDOR would see them", "host": "wurtzite AlN", "formula": "AlN", "defect": "Na on a site of Al", "symbol": "Na_Al", "charge": 0, "spin_S": "1", "method": "Every coupling is calculated by DFT, and not measured, in the plane-wave PAW program VASP 6.6.1 (a patched build), with the tensors as in Szász, Hornos, Marsman and Gali (Phys. Rev. B 88, 075202). Each is under its method's name: the screened hybrid HSE06; DD-PBE0, an unscreened hybrid with a share of 1/ε∞ = 0.236 of exact exchange (with ε∞ from r²SCAN in our DFT code); the meta-GGA r²SCAN; or the GGA PBEsol. With less exact exchange a trapped carrier tends to spread further. The cell has 160 sites, on r²SCAN's lattice from our DFT code, with the Γ point alone, a cutoff of 400 eV and the PAW files Al_GW, N and Na_pv. The starting structure and the spin came from an earlier search over sites, shapes and spins, in r²SCAN and HSE06 in our DFT code. HSE06 relaxed it at that spin, aiming at forces under 0.05 eV/Å. Each method was then made self-consistent at that one structure and spin, from HSE06's orbitals. To show the one k-point's error, which is probably smaller in the hybrids, PBEsol was also run on a 2×2×2 Monkhorst–Pack mesh. The contact term includes VASP's perturbative term for the core's polarisation at N, which VASP finds with a GGA's potential in every method. It leaves out the frozen core's polarisation at Al and Na. No zero-field splitting is given, since this method can't give one for spins on heavier atoms or on separate anions. The calculation is scalar-relativistic, with no spin–orbit coupling, and so has no g shift and no orbital term. It has no vibrations either. Nuclear spins, moments and abundances are from EasySpin's table, after Stone (IAEA INDC(NDS)-0658 and 0650).", "lab_check": "For nuclei other than transition-metal guests' own, the method passed its check against 73 measured couplings of 45 centres: HSE06's median error in a coupling's size was 7%, with 65 within 30%. DD-PBE0's was 7%, r²SCAN's 10% and PBEsol's 19%. HSE06's median error in 16 measured quadrupole couplings' sizes was 8%, and 58 of 71 centres had the point group of their source's model. Signs weren't checked, and many of the measured values were read from abstracts or from others' tables. Another 8 measured centres have no finished calculation.", "known_error": "In tests in HSE06 on a few centres, the largest coupling of the atom with the most spin changed by up to 7% in a cell twice as large (5 centres, in SiC, AlN, Si₃N₄ and HfO₂), by up to 3% with a higher cutoff and finer grids (9 centres), and by under 1% when relaxed further (10). In the first two of those tests, weaker couplings changed by up to 11% and 6%. All of those were at the Γ point. For five more centres in smaller cells of InGaZnO₄, In₂O₃ and ZnO, three of them at a mean-value point, the higher cutoff and finer grids changed none by over 4%. In narrower gaps the spin reaches further, and the errors are larger: for Se⁺ in Si, in PBEsol, 512 sites on a mesh changed the nearest Si's coupling by about 20%, and a weaker one by over a factor of two. Each PAW file was tested on a few small radicals or free ions, against all-electron X2C in PySCF in the same functional, with the coupling's operator by our own code. Each isotope below has VASP's error in a for the worst test with s-like spin, and for the worst with pure p or d spin, whose a comes from polarisation alone, where there was such a test. Those errors are percentages of the all-electron HSE06 value, and a positive one lies on the side away from zero. With p or d spin, much of r²SCAN's and PBEsol's difference from HSE06 in a is this error in the core's treatment, so b and the atoms' spins compare the functionals more fairly. The field gradients weren't tested in that way. Quadrupole couplings of B, Zn, Ga, Ge and In may be somewhat off. Searching 47 defects again, with three times the random moves, found a state that was over 0.1 eV lower at 5 of their 154 stable charges (3%), all in oxides.", "definitions": "Couplings are for H = S·A·I, with the state's whole spin S, and include the sign of the isotope's magnetic moment. The isotropic part a is the contact term. The axial part b is half of the dipolar principal value of largest size, so an axial tensor has a + 2b along its axis and a − b across it. At g = 2, 28.0 MHz splits a line by 1 mT. Vzz is the electric field gradient's principal value of largest size, and η is |Vxx − Vyy|/|Vzz|. In the methods other than HSE06, b and Vzz are from the principal values whose axes lie nearest to HSE06's. An atom's spin is the net spin, in electrons, of all the space that is nearer to it than to any other atom, so a vacancy's is shared among its neighbours. The parts by angular momentum are those within its PAW sphere, which misses much of a diffuse orbital and can take in some of a neighbour's. Places are in Å from the defect's middle. They and the axes are in the Cartesian frame of the primitive cell below. A small v is a vacancy.", "notes": ["The quadrupole coupling of Al may be somewhat too small, through its PAW file."], "structure_in_HSE06": {"in_words": "One Na lies on a 4-fold site of Al, with 4 N at 2.15 to 2.21 Å.", "atoms_as_element_x_y_z_spin": ["Na 0.00 0.00 0.00 0.06", "N -1.79 -1.04 -0.60 0.06", "N -0.02 -0.01 2.20 0.07", "N 1.81 -1.09 -0.64 0.76", "N -0.03 2.11 -0.64 0.76"]}, "spin_on_all_atoms_by_element": {"HSE06": {"Al": 0.0, "N": 1.95, "Na": 0.06}, "DD-PBE0": {"Al": 0.0, "N": 1.94, "Na": 0.06}, "r²SCAN": {"Al": -0.01, "N": 1.95, "Na": 0.05}, "PBEsol": {"Al": 0.04, "N": 1.91, "Na": 0.05}, "PBEsol on the mesh": {"Al": 0.04, "N": 1.91, "Na": 0.05}}, "isotopes": {"²³Na": {"I": "3/2", "γ/2π_MHz/T": 11.269, "Q_barn": 0.104, "natural_abundance_percent": 100.0, "tests_on_radicals": {"with s-like spin": {"all_electron_a_in_HSE06_MHz": 877, "VASP's_error_percent": {"HSE06": -3, "r²SCAN": -13, "PBEsol": -3}}}}, "¹⁴N": {"I": "1", "γ/2π_MHz/T": 3.078, "Q_barn": 0.02044, "natural_abundance_percent": 99.632, "tests_on_radicals": {"with s-like spin": {"all_electron_a_in_HSE06_MHz": 127, "VASP's_error_percent": {"HSE06": 2, "r²SCAN": 13, "PBEsol": 5}}, "with pure p spin": {"all_electron_a_in_HSE06_MHz": 26.2, "VASP's_error_percent": {"HSE06": 6, "r²SCAN": 67, "PBEsol": 22}}, "VASP's_error_in_b_in_HSE06_percent": 3}}, "²⁷Al": {"I": "5/2", "γ/2π_MHz/T": 11.103, "Q_barn": 0.1466, "natural_abundance_percent": 100.0, "tests_on_radicals": {"with s-like spin": {"all_electron_a_in_HSE06_MHz": 640, "VASP's_error_percent": {"HSE06": -1, "r²SCAN": -5, "PBEsol": 0}}, "with pure p spin": {"all_electron_a_in_HSE06_MHz": -118, "VASP's_error_percent": {"HSE06": 4, "r²SCAN": 11, "PBEsol": -4}}, "VASP's_error_in_b_in_HSE06_percent": 0}}}, "about_the_shells": "No symmetry was imposed on the runs. The approximate point group has those of the crystal's operations that keep the nearby atoms within 0.07 Å (0.2 Å in a flexible network, if its bonds match), and the main spins and their couplings within 15%, in HSE06 or on a mesh if one was run. Spins and tensors are averaged over it, since the supercell and its k-point often have less symmetry than the defect. Where they split like nuclei by more than that, the group found is too low. A shell is the nuclei of one element that lie about as far from the defect's middle and whose principal values match within about 5% of the largest, by symmetry or by chance. Its values are their mean, and its place, neighbours and axis are those of one of them. Only the defect's own atoms, those with the most spin and the most strongly coupled are given, and none that lies nearly as close to the defect's image in the next cell. The values are for one frozen structure, whose spin can be gathered on fewer atoms than ESR finds. A real centre that hops or tunnels between like distortions shows their average, and one on another of the host's sites may differ.", "approximate_point_group": "Cs", "shells": [{"nucleus": "²³Na", "count": 1, "role": "the defect's own", "place_Å": "0.00 0.00 0.00", "from_the_nearest_atom_with_the_most_spin_Å": 2.21, "neighbours": "4 N at 2.15 to 2.21 Å", "spin_on_each_atom": {"HSE06": 0.058, "DD-PBE0": 0.058, "r²SCAN": 0.053, "PBEsol": 0.054, "PBEsol on the mesh": 0.054}, "spin_in_its_sphere_in_HSE06": {"s": -0.002, "p": 0.022}, "isotropic_a_MHz": {"HSE06": -6.7, "DD-PBE0": -7.24, "r²SCAN": -16.7, "PBEsol": -15.5, "PBEsol on the mesh": -13.4}, "axial_b_MHz": {"HSE06": -6.37, "DD-PBE0": -6.38, "r²SCAN": -6.32, "PBEsol": -5.56, "PBEsol on the mesh": -5.13}, "principal_values_in_HSE06_MHz": [-19.4, -3.4, 2.75], "axis_of_b_in_HSE06": "0.45 0.26 0.85", "quadrupole_coupling_eQVzz/h_MHz": {"HSE06": -5.68, "DD-PBE0": -5.66, "r²SCAN": -5.1, "PBEsol": -4.05, "PBEsol on the mesh": -3.9}, "η_in_HSE06": 0.61}, {"nucleus": "¹⁴N", "count": 2, "role": "the one with the most spin in HSE06", "place_Å": "1.81 -1.09 -0.64", "neighbours": "3 Al at 1.88 to 1.91 Å and 1 Na at 2.21 Å", "spin_on_each_atom": {"HSE06": 0.761, "DD-PBE0": 0.757, "r²SCAN": 0.699, "PBEsol": 0.572, "PBEsol on the mesh": 0.57}, "spin_in_its_sphere_in_HSE06": {"s": 0.017, "p": 0.495}, "isotropic_a_MHz": {"HSE06": 10.1, "DD-PBE0": 9.85, "r²SCAN": 20.0, "PBEsol": 6.28, "PBEsol on the mesh": 6.16}, "core's_part_of_a_in_HSE06_MHz": -17.8, "axial_b_MHz": {"HSE06": 17.9, "DD-PBE0": 17.9, "r²SCAN": 16.8, "PBEsol": 13.3, "PBEsol on the mesh": 13.2}, "principal_values_in_HSE06_MHz": [46.0, -7.84, -7.75], "axis_of_b_in_HSE06": "0.83 -0.45 -0.33", "quadrupole_coupling_eQVzz/h_MHz": {"HSE06": 5.34, "DD-PBE0": 5.33, "r²SCAN": 4.81, "PBEsol": 3.73, "PBEsol on the mesh": 3.71}, "η_in_HSE06": 0.03}, {"nucleus": "²⁷Al", "count": 2, "place_Å": "3.15 0.00 0.11", "from_the_nearest_atom_with_the_most_spin_Å": 1.88, "neighbours": "4 N at 1.87 to 1.88 Å", "spin_on_each_atom": {"HSE06": -0.003, "DD-PBE0": -0.003, "r²SCAN": -0.004, "PBEsol": 0.0, "PBEsol on the mesh": 0.0}, "spin_in_its_sphere_in_HSE06": {"s": -0.003, "p": -0.006, "d": 0.004}, "isotropic_a_MHz": {"HSE06": -14.6, "DD-PBE0": -14.6, "r²SCAN": -14.1, "PBEsol": -10.9, "PBEsol on the mesh": -10.6}, "axial_b_MHz": {"HSE06": 0.51, "DD-PBE0": 0.51, "r²SCAN": 0.37, "PBEsol": 0.35, "PBEsol on the mesh": 0.33}, "principal_values_in_HSE06_MHz": [-15.3, -15.0, -13.6], "axis_of_b_in_HSE06": "0.69 0.58 0.44", "quadrupole_coupling_eQVzz/h_MHz": {"HSE06": 3.9, "DD-PBE0": 3.89, "r²SCAN": 3.38, "PBEsol": 2.99, "PBEsol on the mesh": 2.94}, "η_in_HSE06": 0.74}, {"nucleus": "²⁷Al", "count": 2, "place_Å": "1.52 -2.80 0.09", "from_the_nearest_atom_with_the_most_spin_Å": 1.89, "neighbours": "4 N at 1.87 to 1.89 Å", "spin_on_each_atom": {"HSE06": -0.003, "DD-PBE0": -0.003, "r²SCAN": -0.004, "PBEsol": 0.0, "PBEsol on the mesh": 0.0}, "spin_in_its_sphere_in_HSE06": {"s": -0.003, "p": -0.006, "d": 0.004}, "isotropic_a_MHz": {"HSE06": -13.9, "DD-PBE0": -13.8, "r²SCAN": -13.4, "PBEsol": -10.3, "PBEsol on the mesh": -10.1}, "axial_b_MHz": {"HSE06": 0.47, "DD-PBE0": 0.47, "r²SCAN": 0.35, "PBEsol": 0.35, "PBEsol on the mesh": 0.35}, "principal_values_in_HSE06_MHz": [-14.5, -14.2, -12.9], "axis_of_b_in_HSE06": "0.23 0.89 -0.40", "quadrupole_coupling_eQVzz/h_MHz": {"HSE06": 4.33, "DD-PBE0": 4.32, "r²SCAN": 3.78, "PBEsol": 3.35, "PBEsol on the mesh": 3.29}, "η_in_HSE06": 0.67}, {"nucleus": "²⁷Al", "count": 2, "place_Å": "1.54 -0.94 -2.52", "from_the_nearest_atom_with_the_most_spin_Å": 1.91, "neighbours": "4 N at 1.87 to 1.91 Å", "spin_on_each_atom": {"HSE06": 0.0, "DD-PBE0": 0.0, "r²SCAN": -0.001, "PBEsol": 0.002, "PBEsol on the mesh": 0.002}, "spin_in_its_sphere_in_HSE06": {"s": -0.003, "p": -0.005, "d": 0.004}, "isotropic_a_MHz": {"HSE06": -12.0, "DD-PBE0": -12.0, "r²SCAN": -11.7, "PBEsol": -8.86, "PBEsol on the mesh": -8.97}, "axial_b_MHz": {"HSE06": 0.54, "DD-PBE0": 0.53, "r²SCAN": 0.41, "PBEsol": 0.39, "PBEsol on the mesh": 0.4}, "principal_values_in_HSE06_MHz": [-12.7, -12.4, -11.0], "axis_of_b_in_HSE06": "0.38 -0.19 0.91", "quadrupole_coupling_eQVzz/h_MHz": {"HSE06": 6.32, "DD-PBE0": 6.31, "r²SCAN": 5.73, "PBEsol": 5.14, "PBEsol on the mesh": 5.11}, "η_in_HSE06": 0.12}, {"nucleus": "¹⁴N", "count": 1, "place_Å": "-0.02 -0.01 2.20", "from_the_nearest_atom_with_the_most_spin_Å": 3.55, "neighbours": "3 Al at 1.82 to 1.84 Å and 1 Na at 2.20 Å", "spin_on_each_atom": {"HSE06": 0.066, "DD-PBE0": 0.067, "r²SCAN": 0.096, "PBEsol": 0.145, "PBEsol on the mesh": 0.16}, "spin_in_its_sphere_in_HSE06": {"s": 0.002, "p": 0.046}, "isotropic_a_MHz": {"HSE06": 1.53, "DD-PBE0": 1.46, "r²SCAN": 2.5, "PBEsol": 1.42, "PBEsol on the mesh": 1.72}, "core's_part_of_a_in_HSE06_MHz": -1.69, "axial_b_MHz": {"HSE06": 1.61, "DD-PBE0": 1.63, "r²SCAN": 2.29, "PBEsol": 3.28, "PBEsol on the mesh": 3.64}, "principal_values_in_HSE06_MHz": [4.76, -0.24, 0.08], "axis_of_b_in_HSE06": "-0.18 -0.10 0.98", "quadrupole_coupling_eQVzz/h_MHz": {"HSE06": -0.35, "DD-PBE0": -0.35, "r²SCAN": -0.29, "PBEsol": -0.35, "PBEsol on the mesh": -0.36}, "η_in_HSE06": 0.31}, {"nucleus": "¹⁴N", "count": 2, "place_Å": "1.53 4.49 -0.53", "from_the_nearest_atom_with_the_most_spin_Å": 2.85, "neighbours": "4 Al at 1.87 to 1.90 Å", "spin_on_each_atom": {"HSE06": 0.049, "DD-PBE0": 0.05, "r²SCAN": 0.055, "PBEsol": 0.062, "PBEsol on the mesh": 0.056}, "spin_in_its_sphere_in_HSE06": {"s": 0.002, "p": 0.037}, "isotropic_a_MHz": {"HSE06": 1.83, "DD-PBE0": 1.79, "r²SCAN": 2.31, "PBEsol": 1.1, "PBEsol on the mesh": 1.17}, "core's_part_of_a_in_HSE06_MHz": -1.37, "axial_b_MHz": {"HSE06": 1.46, "DD-PBE0": 1.47, "r²SCAN": 1.6, "PBEsol": 1.68, "PBEsol on the mesh": 1.53}, "principal_values_in_HSE06_MHz": [4.75, 0.37, 0.36], "axis_of_b_in_HSE06": "0.55 0.84 0.03", "quadrupole_coupling_eQVzz/h_MHz": {"HSE06": -0.08, "DD-PBE0": -0.08, "r²SCAN": -0.09, "PBEsol": -0.1, "PBEsol on the mesh": -0.07}}, {"nucleus": "¹⁴N", "count": 1, "place_Å": "-1.79 -1.04 -0.60", "from_the_nearest_atom_with_the_most_spin_Å": 3.6, "neighbours": "3 Al at 1.81 to 1.82 Å and 1 Na at 2.15 Å", "spin_on_each_atom": {"HSE06": 0.062, "DD-PBE0": 0.063, "r²SCAN": 0.101, "PBEsol": 0.149, "PBEsol on the mesh": 0.137}, "spin_in_its_sphere_in_HSE06": {"s": 0.002, "p": 0.044}, "isotropic_a_MHz": {"HSE06": 1.17, "DD-PBE0": 1.14, "r²SCAN": 2.46, "PBEsol": 1.34, "PBEsol on the mesh": 1.24}, "core's_part_of_a_in_HSE06_MHz": -1.59, "axial_b_MHz": {"HSE06": 1.5, "DD-PBE0": 1.53, "r²SCAN": 2.37, "PBEsol": 3.31, "PBEsol on the mesh": 3.07}, "principal_values_in_HSE06_MHz": [4.18, -0.51, -0.15], "axis_of_b_in_HSE06": "0.85 0.49 0.18", "quadrupole_coupling_eQVzz/h_MHz": {"HSE06": -0.4, "DD-PBE0": -0.39, "r²SCAN": -0.18, "PBEsol": 0.42, "PBEsol on the mesh": 0.32}, "η_in_HSE06": 0.19}], "agreement_between_methods": {"about": "Each is against HSE06. The overlap is 1 − Σ|s − s′|/Σ(|s| + |s′|) over all atoms, and is 1 where their spins are the same. The counts and the mean are over the shells above that have a principal value of 5 MHz or more in HSE06, and the mean is of the changes' sizes, in the principal value whose axis lies nearest to that of HSE06's largest. DD-PBE0 has nearly HSE06's share of exact exchange in this host, so their agreement is little test.", "DD-PBE0": {"overlap_of_the_atoms'_spins": 1.0, "shells_with_the_same_sign_of_a": "5 of 5", "same_strongest_shell": true, "mean_change_in_the_largest_principal_value_percent": 1}, "r²SCAN": {"overlap_of_the_atoms'_spins": 0.93, "shells_with_the_same_sign_of_a": "5 of 5", "same_strongest_shell": true, "mean_change_in_the_largest_principal_value_percent": 16}, "PBEsol": {"overlap_of_the_atoms'_spins": 0.81, "shells_with_the_same_sign_of_a": "5 of 5", "same_strongest_shell": true, "mean_change_in_the_largest_principal_value_percent": 29}}, "host_crystal": {"space_group": "P6_3mc", "primitive_cell_Å": ["3.1071 0.0000 0.0000", "-1.5536 2.6908 0.0000", "0.0000 0.0000 4.9789"], "supercell_matrix": [[-4, 0, 0], [1, -2, 2], [2, 5, 0]], "nearest_image_Å": 12.4}, "run_times": ["a rough start in PBEsol or PBEsol+U, an HSE06 relaxation, and the couplings in HSE06 and then in the three other methods, and in PBEsol on a mesh, in VASP (160 atoms): 3,009 s on 16 vCPUs (Intel Xeon)."]}